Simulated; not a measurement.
{"formula": "Ba2GeF8", "space_group": "C2/m", "property": "electronic permittivity and Born charges", "method": {"name": "HSE06 perturbation theory, with the ions held, on the structure from r²SCAN", "program": "dft", "known_error": "In our tests of HSE06 on 19 crystals without moments, the electronic permittivity was typically 2% from the measured one, and at worst 35% too low."}, "notes": ["The indices and the reflectance, at normal incidence, hold well below the gap and above the vibrations, and the polarisability is by Clausius and Mossotti's relation. A single permittivity is a mean over directions, and the single index and the reflectance follow from the mean electronic permittivity. The principal indices are listed lowest first, and the birefringence is their spread.", "Tensors have x along a and y in the plane of a and b, and a Born tensor is that of the atom at its site's listed position, with a row for each direction of the field. An element's sites are numbered in the structure's order.", "The remaining notes are on the crystal's structure and ground state.", "The gap of a halide in r²SCAN is typically 25 to 35% too narrow, by our tests."], "caution": "Some of these results are doubtful; see the notes after them.", "structure": {"cell": {"a": 6.27, "b": 15.02, "c": 4.662, "beta": 130.12}, "sites": [["Ba", "4g", 0, 0.339, 0], ["Ge", "2a", 0, 0, 0], ["F", "4h", 0, 0.2421, 0.5], ["F", "4i", 0.2245, 0, 0.8837], ["F", "8j", 0.2138, 0.0869, 0.3311]], "relaxed_in": "r²SCAN", "starting_structure": "a calculated one from the Alexandria database"}, "values": {"electronic_permittivity": 2.23, "refractive_index": 1.49, "principal_refractive_indices": [1.481, 1.486, 1.508], "birefringence": 0.027, "reflectance_below_the_gap": 0.039, "electronic_polarisability_Å3_per_formula_unit": 11.6, "electronic_permittivity_tensor": [[2.19, 0, 0.01], [0, 2.21, 0], [0.01, 0, 2.27]], "born_charges_e": [{"site": "Ba", "mean": 2.65, "tensor": [[2.43, 0, 0.02], [0, 2.58, 0], [-0.02, 0, 2.93]]}, {"site": "Ge", "mean": 3.72, "tensor": [[3.77, 0, -0.01], [0, 3.66, 0], [0.15, 0, 3.72]]}, {"site": "F1", "mean": -1.29, "tensor": [[-1.26, 0, -0.07], [0, -1.16, 0], [-0.06, 0, -1.45]]}, {"site": "F2", "mean": -1.06, "tensor": [[-1.42, 0, 0.09], [0, -1.02, 0], [0.11, 0, -0.74]]}, {"site": "F3", "mean": -1.08, "tensor": [[-0.81, -0.11, -0.02], [-0.1, -1.11, -0.42], [-0.06, -0.45, -1.3]]}]}, "ground_state": {"method": "r²SCAN", "program": "dft", "energy_above_hull_meV_per_atom": 19, "magnetic_order": "none"}, "notes_on_the_results": {"notes": ["The structure's stability wasn't tested in HSE06. In r²SCAN a vibration at Γ is imaginary, at 33i cm⁻¹."]}, "run_times": {"this_property": ["HSE06 single point (11 atoms, 15 k-points): 11 s on 16 vCPUs (Intel Xeon).", "HSE06 DFPT permittivity and Born charges with their ground state (11 atoms, 15 k-points, further k-points of its own for the field's response): 26 s on 16 vCPUs (Intel Xeon).", "Together these used 9.9 vCPU-minutes."]}}